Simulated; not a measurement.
{"formula": "Pd5Au7", "space_group": "C2/m", "property": "electric field gradients and quadrupole couplings", "method": {"name": "r²SCAN", "program": "dft", "known_error": "These runs use's own PAW data, which differ from the ground state's."}, "notes": ["The gradients are for atoms at rest. Vzz is the tensor's principal value of largest size. A coupling is the size of eQVzz/h, for the isotope's tabulated quadrupole moment Q (Stone, IAEA, INDC(NDS)-0833, 2021). A site's number counts its element's sites in the structure's order.", "Spin–orbit coupling is left out, which can move the gradients at and beside Au. In our tests it moved some heavy elements' by next to nothing, and Bi's in Bi₂Se₃ by over half."], "caution": "Some of these results are doubtful; see the notes after them.", "values": {"sites": {"Pd1": {"Vzz_1e21_V_per_m2": null}, "Pd2": {"Vzz_1e21_V_per_m2": null}, "Pd3": {"Vzz_1e21_V_per_m2": null}, "Au1": {"Vzz_1e21_V_per_m2": -3.21, "asymmetry": 0.1, "Vzz_axis": "towards a neighbouring Pd", "isotope": "197Au", "quadrupole_coupling_size_MHz": 42.5, "highest_NQR_line_MHz": 21.3}, "Au2": {"Vzz_1e21_V_per_m2": -3.65, "asymmetry": 0.2, "Vzz_axis": "along a (along its bonds to Au and Pd)", "isotope": "197Au", "quadrupole_coupling_size_MHz": 48.3, "highest_NQR_line_MHz": 24.3}, "Au3": {"Vzz_1e21_V_per_m2": -2.66, "asymmetry": 0.54, "Vzz_axis": "at 60° to its shortest bond (to Au)", "isotope": "197Au", "quadrupole_coupling_size_MHz": 35.1, "highest_NQR_line_MHz": 18.4}, "Au4": {"Vzz_1e21_V_per_m2": -1.44, "asymmetry": 0.89, "Vzz_axis": "along a (along its bonds to Au and Pd)", "isotope": "197Au", "quadrupole_coupling_size_MHz": 19.1, "highest_NQR_line_MHz": 10.7}}}, "structure": {"cell": {"a": 8.659, "b": 4.78, "c": 10.021, "beta": 106.66}, "sites": [["Pd", "2a", 0, 0, 0], ["Pd", "4i", 0.1666, 0, 0.4987], ["Pd", "4i", 0.2518, 0, 0.2508], ["Au", "2d", 0, 0.5, 0.5], ["Au", "4i", 0.08, 0, 0.7472], ["Au", "4i", 0.3326, 0, -0.0005], ["Au", "4i", 0.413, 0, 0.7468]], "relaxed_in": "r²SCAN", "starting_structure": "a calculated one from the Alexandria database"}, "ground_state": {"method": "r²SCAN", "program": "dft", "energy_above_hull_meV_per_atom": 45, "magnetic_order": "none"}, "notes_on_the_results": {"notes": ["In 10²¹ V/m², Vzz comes out as +0.87 (asymmetry 0.42) at Pd1, +1.09 (asymmetry 0.69) at Pd2 and +1.19 (asymmetry 0.18) at Pd3. That isn't given as a value, since it changes much with the k-points.", "At Au1, a coarser mesh of k-points changes the gradient by 21%.", "At Au2, a coarser mesh of k-points changes the gradient by 8%.", "At Au3, a coarser mesh of k-points changes the gradient by 18%.", "At Au4, a coarser mesh of k-points changes the gradient by 24%.", "By Löwdin's projections in the DFT code, Au1's d orbitals hold 9.74 electrons, and dxy + dx²−y² − (dxz + dyz)/2 − dz² is +0.03, with z along the axis of Vzz; Au2's d orbitals hold 9.75 electrons, and dxy + dx²−y² − (dxz + dyz)/2 − dz² is +0.02, with z along the axis of Vzz; Au3's d orbitals hold 9.75 electrons, and dxy + dx²−y² − (dxz + dyz)/2 − dz² is +0.01, with z along the axis of Vzz. These counts move charge from anions to cations, so they compare only between sites with like neighbours, and to about 0.03 electron. A positive imbalance makes Vzz more positive, but uneven p orbitals, which aren't counted, often outweigh it.", "The gradient at Au1, Au2, Au3 and Au4 is less sure than the known error says. Those of linear gold(I) were 11 to 38% too small, and those of square-planar gold(III) up to 1.9 mm/s off, most of all where the measured one is near zero.", "Where the asymmetry is near 1, Vzz's sign and axis say little.", "The remaining notes are on the crystal's structure and ground state.", "Another structure of this formula, one from Alexandria in space group C2/m too but with its atoms arranged differently, lies 15 meV per atom below the crystal."]}, "run_times": {"this_property": ["r²SCAN single point with electric field gradients (12 atoms, 1,014 k-points): 69 s on 16 vCPUs (Intel Xeon).", "r²SCAN single point with electric field gradients on a coarser k-mesh as a check (12 atoms, 540 k-points): 2.3 min on 4 vCPUs (Intel Xeon).", "r²SCAN single point (12 atoms, 540 k-points): 23 s on 16 vCPUs (AMD EPYC).", "Together these used 34 vCPU-minutes."]}}